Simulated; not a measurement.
{"reaction": "[Fe(C₂HO₄)(H₂O)₄]⁺ ⇌ [Fe(C₂O₄)(H₂O)₄] + H⁺", "what": "Loss of a proton from Fe(II) with 1 × oxalate, at a net charge of +1", "ligand": {"name": "oxalate", "as_a_neutral_molecule": "C₂H₂O₄", "SMILES_without_its_movable_protons,_and_with_its_donors_numbered": "[O-:1]C(=[O:2])C([O-:3])=[O:4]"}, "about": "An equilibrium in water at 25 °C and infinite dilution, of the sort that decides what wet etches, cleans and polishes dissolve and keep in solution. A complex here has one central atom, and is given in its lowest form found, with whatever number of bound waters that has. Ions and ligands are crossed to fill series, so many of these species would really precipitate, polymerise or react further, or form too slowly to be seen, and none of that is considered.", "series": ["Loss of a proton from M(II) with 1 × oxalate, at a net charge of +1", "Loss of a proton from Fe(II) with 1 × L, at a net charge of +1", "Loss of a proton from Fe(II) with n × oxalate, at a net charge of +3 − 2n", "Loss of a proton from Fe(II) with 1 × oxalate, at a net charge of q"], "method": {"solvent": "There are two models of the water, both inside a continuum. The fuller one gives each solute 12 explicit outer waters, beyond any that are bound to its centre. The other has no outer waters. The continuum has no hydrogen bonds, and hydrates small or highly charged ions too weakly, so without outer waters a reaction that neutralises charge is often too favourable by many powers of ten.", "structures": "The learned potential OrbMol-v2, with a cheap continuum and corrections from DFT, searched the number of bound waters, the donors, the protons' places, the shape and the conformation. The lowest forms were then relaxed in B3LYP-D4 by PySCF, in C-PCM water with SMD's radii, with def2-SVP on H to F, def2-TZVP on heavier atoms (less the main groups' f functions), and diffuse functions on N, chalcogens and halogens. They were ranked by their free energy in ωB97M-V, the main method, less 8 kJ/mol for each bound water, which is our estimate of its gain from outer waters. The lowest was given outer waters, as were any close second and any likely form with one or two more bound waters, which may last only among outer ones. The lowest of those was then taken, by that method and the potential's vibrations, or by DFT's own where those were in doubt. It's used in every method. The model with no outer waters uses the form from which that cluster was begun, which needn't be its own lowest. Except under its clusters, a species is described below as it is with no outer waters.", "outer_waters": "The learned potential searched about 250 arrangements of the outer waters on that form, and B3LYP-D4 relaxed the whole of the likeliest cluster in which the solute keeps its protons and ligands. Its vibrations are from one-sided differences of DFT's forces, less the potential's estimate of their anharmonic error. A solute X has the chemical potential of X(H₂O)₁₂, less that of (H₂O)₁₂ at a twelfth of the liquid's concentration. One minimum so stands for the liquid's many arrangements. Bound waters may come off as it relaxes, which leaves more than 12 outer ones, and those further ones are subtracted at water's own chemical potential. The solute's conformation isn't searched again among the waters, so it may keep an inner hydrogen bond that they would really open. A free ligand, or an ion with only water's ligands, usually has the mean of two or three independent searches. Any CCSD(T) value with outer waters is ωB97M-V's, plus what CCSD(T) changes in the reaction without them, in which each proton is for this counted as H₃O⁺ less H₂O. There is none if a species has another form among the waters.", "free_energies": "All methods share the terms for nuclear motion: a rigid rotor with B3LYP-D4's unscaled harmonic vibrations, from differences of its forces, with Grimme's free-rotor entropy for modes under about 100 cm⁻¹. Small imaginary wavenumbers, which waters' nearly free turns often give, count as real. The terms include the spin's multiplicity and the symmetry number, which for a complex and its clusters is that of its donors on the nearest ideal polyhedron, halved if it's chiral and its ligand isn't. A linear complex has the whole molecule's, if that is larger. Other forms, conformers and orbital degeneracy aren't counted. Solutes are at 1 mol/L, and water is the pure liquid.", "energies": "Final energies are single points by PySCF, in the def2-TZVPD basis with density fitting, in SMD's continuum of water at 25 °C, with SMD18's radii for Br and I and at least 2 Å for each metal. Elements past Kr have def2's scalar-relativistic core potentials, and there is no other relativity, no spin–orbit coupling and no counterpoise correction. The second continuum is C-PCM, with 1.2 times the van der Waals radii (1.32 Å for H, and at least 2.4 Å for metals) and no surface tensions. The values in a vacuum are on the same structures. There most ions with two or more negative charges don't bind their last electrons, which only the basis holds in. Open shells are unrestricted. Several fillings of the centre's open shell were tried where its levels lie close.", "water": "With outer waters, a water molecule's chemical potential is the step from (H₂O)₁₂ to (H₂O)₁₃, by the means of about 16 searches of each. Without them, it's that of one molecule in the continuum, at 55.34 mol/L.", "protons": "With outer waters, the proton's chemical potential is calculated, as the step from (H₂O)₁₂ to H⁺(H₂O)₁₂. Without them it isn't calculated: its hydration free energy is −1112.5 kJ/mol, which Tissandier and colleagues derived from measurements (as given by Kelly, Cramer and Truhlar, J. Phys. Chem. B 111, 408).", "properties": "Charges, spins and Wiberg's bond orders are of ωB97M-V's orbitals in SMD, in intrinsic atomic orbitals that are built on the free atoms' Hartree–Fock orbitals. The frontier levels are that calculation's too, where the lowest empty one is often a diffuse state, and the dipole is about the centre of mass.", "tests": "Of 464 species that were searched again with twice the starts, 13 came out over 14 kJ/mol lower with outer waters, which is 2.5 powers of ten in a constant, and 13 as much higher. The largest fall was 25 kJ/mol. Of 925 searches of outer waters on ions that had several, 1 ended over 25 kJ/mol above their middle one, or the lower of two. Such a stray is left out, but wouldn't be noticed in a complex with a ligand, which nearly always has only one. In 189 reactions with no outer waters, ωB97M-V/def2-QZVPPD was 2.9 kJ/mol from the main method on average (4.2% of their free energies' mean size). In 189 reactions with no outer waters, ωB97M-V by Psi4 was 0.9 kJ/mol from the main method on average (1.3% of their free energies' mean size).", "runs": "The runs below include those on rival forms, whose warnings needn't apply to the forms that are used."}, "results": [{"model": "with 12 outer waters", "equation": "[Fe(C₂HO₄)(H₂O)₄]⁺ ⇌ [Fe(C₂O₄)(H₂O)₄] + H⁺", "known_error": "Against 183 pKa values of complexes and oxoacids that were measured, or follow from measured constants, ωB97M-V's values with 12 outer waters were 1.6 powers of ten off on average (26% of their mean size), with a mean error of −0.3. The other methods' average misses were: PBE0-D3(BJ) 2.2, r²SCAN-D4 2.6, CCSD(T) 2.1 (on 81). Between like-charged cases that differ only in the ion or the ligand, the 1548 changes were off by 55% of their measured mean size, and 90% of the 1221 of a power of ten or more had the right sign. Within one oxidation state, the 563 changes were off by 80% of their measured mean size, and 85% of the 362 of a power of ten or more had the right sign. The check of ωB97M-V, whose marks were 2 powers of ten, 50% and 85%, was missed. For the 50 with this case's charges, the mean error was −0.1, with a standard deviation of 2.5. Too few have this ion or this ligand to give an error for those.", "scatter": "Independent searches of one solute's outer waters scatter by about 6 kJ/mol, which here is a standard deviation of about 1.4 in the value.", "pKa": {"ωB97M-V": -0.2, "PBE0-D3(BJ)": -0.5, "r²SCAN-D4": -0.5}, "agreement": "The 3 methods agree in sign, and span 0.3. They share the structures and the model of the water, whose errors aren't in that spread."}, {"model": "with no outer waters", "equation": "[Fe(C₂HO₄)(H₂O)₄]⁺ ⇌ [Fe(C₂O₄)(H₂O)₄] + H⁺", "known_error": "Against 184 pKa values of complexes and oxoacids that were measured, or follow from measured constants, ωB97M-V's values with no outer waters were 3.7 powers of ten off on average (61% of their mean size), with a mean error of −1.6. The other methods' average misses were: PBE0-D3(BJ) 3.7, r²SCAN-D4 3.6, LC-ωPBE-D3(BJ) 3.8, CCSD(T) 4.3 (on 98). Between like-charged cases that differ only in the ion or the ligand, the 1583 changes were off by 91% of their measured mean size, and 87% of the 1256 of a power of ten or more had the right sign. Within one oxidation state, the 564 changes were off by 118% of their measured mean size, and 85% of the 363 of a power of ten or more had the right sign. The check of ωB97M-V, whose marks were 2 powers of ten, 50% and 85%, was missed. For the 50 with this case's charges, the mean error was −2.6, with a standard deviation of 3.1. Too few have this ion or this ligand to give an error for those.", "pKa": {"ωB97M-V": -0.9, "PBE0-D3(BJ)": 1.7, "r²SCAN-D4": 0.6, "LC-ωPBE-D3(BJ)": 1.6}, "agreement": "The 4 methods differ in sign, and span 2.6. They share the structures and the model of the water, whose errors aren't in that spread.", "in_another_continuum": {"ωB97M-V in C-PCM": 0.6}}], "free_energy's_parts_kJ_per_mol": {"ωB97M-V energy in a vacuum": 1136.0, "ωB97M-V SMD solvation": 19.6, "the protons' cited hydration": -1112.5, "B3LYP-D4 nuclear motion, with spin and symmetry": -48.2, "total with no outer waters": -5.1, "ωB97M-V change to the model with outer waters": 3.7, "total with 12 outer waters": -1.4}, "species": [{"species": "[Fe(C₂HO₄)(H₂O)₄]⁺", "spin": "quintet", "spins_tried": ["quintet"], "ωB97M-V_⟨S²⟩": 6.006, "coordination_number": 6, "shape": "octahedral", "opposite_each_other": ["H₂O and H₂O", "H₂O and carboxyl O of C₂HO₄", "H₂O and carboxyl O of C₂HO₄"], "bonds_to_the_centre": [{"donor": "carboxyl O of C₂HO₄", "B3LYP-D4_lengths_Å": [2.089, 2.25], "ωB97M-V_bond_orders": [0.2, 0.12]}, {"donor": "H₂O", "B3LYP-D4_lengths_Å": [2.131, 2.135, 2.158, 2.158], "ωB97M-V_bond_orders": [0.17, 0.16, 0.15, 0.15]}], "ωB97M-V_charges_e": {"Fe": 1.44, "C₂HO₄": -0.8, "H₂O, on average": 0.09}, "ωB97M-V_spin_on_the_centre": 3.79, "the_ligands'_movable_protons_are_on": {"carboxyl O": 1}, "most_positive_proton": {"on": "O", "ωB97M-V_charge_e": 0.443, "B3LYP-D4_bond_length_Å": 0.982}, "ωB97M-V_levels_eV": {"highest filled": -8.84, "lowest empty": 0.439}, "ωB97M-V_dipole_D": 17.7, "ωB97M-V_SMD_solvation_energy_kJ_per_mol": -398.2, "B3LYP-D4_zero_point_energy_kJ_per_mol": 353.1, "symmetry_number": 2, "searched": {"relaxations by the learned potential": 220, "constitutions ranked by DFT": 29, "forms that DFT began to relax": 9}, "other_forms": [{"form": "[Fe(C₂HO₄)(H₂O)₅]⁺", "spin": "quintet", "shape": "octahedral", "donors": {"carboxyl O of C₂HO₄": 1, "H₂O": 5}, "the_ligands'_movable_protons_are_on": {"carboxyl O": 1}, "free_energy_above_it_with_no_outer_waters_kJ_per_mol": {"ωB97M-V": 16.1, "PBE0-D3(BJ)": 14.5, "r²SCAN-D4": 14.1, "LC-ωPBE-D3(BJ)": 18.6}}], "B3LYP-D4_harmonic_wavenumbers_cm⁻¹": "3 48 60 65 86 93 99 118 124 124 128 145 154 172 173 216 252 267 285 291 312 321 339 342 374 472 478 498 516 532 550 576 657 732 844 879 1210 1331 1445 1571 1579 1580 1581 1704 1765 3604 3746 3755 3756 3756 3822 3832 3832 3833", "B3LYP-D4_atoms_Å": "Fe 0.000 0.000 0.000; O -1.180 -0.153 1.717; C -1.232 -1.268 2.318; O -1.865 -1.574 3.332; C -0.364 -2.375 1.655; O 0.292 -2.134 0.652; O -0.378 -3.553 2.222; O -0.484 2.047 -0.362; O 1.724 0.633 1.134; O 1.304 -0.294 -1.660; O -1.630 -0.615 -1.273; H -0.968 -3.521 3.006; H 0.222 2.712 -0.312; H -1.009 2.275 -1.146; H 2.367 -0.046 1.394; H 2.248 1.378 0.801; H 1.039 -0.961 -2.315; H 2.235 -0.480 -1.454; H -1.807 -0.122 -2.090; H -1.685 -1.554 -1.514", "forms_compared_with_outer_waters": {"about": "Each is from its own search, and as DFT left it. Their free energies are by ωB97M-V and the learned potential's vibrations, and are unsure by about 10 kJ/mol. ", "forms": [{"form": "[Fe(C₂HO₄)(H₂O)₄]⁺", "spin": "quintet", "shape": "octahedral", "donors": {"carboxyl O of C₂HO₄": 2, "H₂O": 4}, "the_ligands'_movable_protons_are_on": {"carboxyl O": 1}, "free_energy_kJ_per_mol": 0}, {"form": "[Fe(C₂HO₄)(H₂O)₅]⁺", "spin": "quintet", "shape": "octahedral", "donors": {"carboxyl O of C₂HO₄": 1, "H₂O": 5}, "the_ligands'_movable_protons_are_on": {"carboxyl O": 1}, "free_energy_kJ_per_mol": 6}]}, "its_clusters_with_outer_waters": [{"hydrogen_bonds_given_to_the_outer_waters": 9, "hydrogen_bonds_taken_from_them": 5, "ωB97M-V_charge_on_them_e": 0.43, "B3LYP-D4_bonds_to_the_centre_Å": {"carboxyl O of C₂HO₄": [2.116, 2.24], "H₂O": [2.128, 2.138, 2.143, 2.19]}, "ωB97M-V_chemical_potential_less_that_with_no_outer_waters_kJ_per_mol": -14.6}], "the_first_cluster's_B3LYP-D4_atoms_Å": "Fe 0.000 0.000 0.000; O -1.087 0.120 1.812; C -1.309 -0.920 2.485; O -2.065 -1.019 3.468; C -0.545 -2.178 1.952; O 0.105 -2.043 0.912; O -0.600 -3.313 2.564; O -0.222 2.108 -0.280; O 1.849 0.506 1.058; O 1.211 -0.279 -1.728; O -1.746 -0.593 -1.093; H -1.171 -3.360 3.425; H 0.550 2.486 -0.748; H -1.051 2.478 -0.668; H 2.500 -0.245 1.051; H 2.286 1.231 0.578; H 0.768 -0.224 -2.616; H 1.801 -1.077 -1.739; H -1.965 -0.052 -1.888; H -1.728 -1.541 -1.409; O -3.900 0.825 0.166; H -3.930 0.835 1.151; H -3.199 0.187 -0.079; O 2.365 2.239 -1.275; H 2.883 2.697 -1.953; H 2.151 1.355 -1.644; O 3.510 -1.619 0.958; H 4.454 -1.406 1.009; H 3.369 -1.962 0.045; O 2.767 -2.472 -1.557; H 2.111 -3.198 -1.407; H 3.345 -2.761 -2.279; O -2.688 2.819 -1.173; H -3.094 3.696 -1.111; H -3.226 2.206 -0.601; O -2.339 1.089 -3.217; H -3.168 0.915 -3.687; H -2.516 1.853 -2.613; O -4.046 0.894 2.950; H -3.378 0.240 3.256; H -4.894 0.559 3.277; O -1.985 -3.418 4.704; H -2.297 -2.501 4.536; H -2.767 -3.984 4.611; O -0.038 -0.017 -4.099; H 0.431 0.503 -4.768; H -0.851 0.497 -3.868; O -1.652 -3.101 -2.037; H -1.437 -2.957 -2.990; H -0.855 -3.535 -1.662; O -1.045 -2.521 -4.667; H -0.350 -3.086 -5.037; H -0.623 -1.636 -4.552; O 0.702 -4.069 -0.841; H 0.798 -4.970 -0.495; H 0.542 -3.493 -0.060"}, {"species": "[Fe(C₂O₄)(H₂O)₄]", "spin": "quintet", "spins_tried": ["quintet"], "ωB97M-V_⟨S²⟩": 6.006, "coordination_number": 6, "shape": "octahedral", "opposite_each_other": ["H₂O and H₂O", "H₂O and carboxyl O of C₂O₄", "H₂O and carboxyl O of C₂O₄"], "bonds_to_the_centre": [{"donor": "carboxyl O of C₂O₄", "B3LYP-D4_lengths_Å": [2.066, 2.137], "ωB97M-V_bond_orders": [0.22, 0.17]}, {"donor": "H₂O", "B3LYP-D4_lengths_Å": [2.164, 2.167, 2.188, 2.189], "ωB97M-V_bond_orders": [0.15, 0.15, 0.14, 0.14]}], "ωB97M-V_charges_e": {"Fe": 1.42, "C₂O₄": -1.76, "H₂O, on average": 0.08}, "ωB97M-V_spin_on_the_centre": 3.78, "most_positive_proton": {"on": "O", "ωB97M-V_charge_e": 0.434, "B3LYP-D4_bond_length_Å": 0.971}, "ωB97M-V_levels_eV": {"highest filled": -8.383, "lowest empty": 0.501}, "ωB97M-V_dipole_D": 29.46, "ωB97M-V_SMD_solvation_energy_kJ_per_mol": -378.6, "B3LYP-D4_zero_point_energy_kJ_per_mol": 320.3, "symmetry_number": 2, "searched": {"relaxations by the learned potential": 660, "constitutions ranked by DFT": 86, "forms that DFT began to relax": 11}, "other_forms": [{"form": "[Fe(C₂O₄)(H₂O)₅]", "spin": "quintet", "shape": "pentagonal bipyramidal", "donors": {"carboxyl O of C₂O₄": 2, "H₂O": 5}, "free_energy_above_it_with_no_outer_waters_kJ_per_mol": {"ωB97M-V": 26.2, "PBE0-D3(BJ)": 30.6, "r²SCAN-D4": 25.1, "LC-ωPBE-D3(BJ)": 33.4}}, {"form": "[Fe(C₂O₄)(H₂O)₃]", "spin": "quintet", "shape": "trigonal bipyramidal", "donors": {"carboxyl O of C₂O₄": 2, "H₂O": 3}, "free_energy_above_it_with_no_outer_waters_kJ_per_mol": {"ωB97M-V": 13.7, "PBE0-D3(BJ)": 8.3, "r²SCAN-D4": 13.3, "LC-ωPBE-D3(BJ)": 7.4}}], "B3LYP-D4_harmonic_wavenumbers_cm⁻¹": "44 50 53 68 86 97 107 110 113 119 132 140 154 166 208 218 261 282 286 306 323 335 341 346 356 482 492 502 506 518 525 576 770 857 894 1328 1437 1570 1578 1579 1582 1650 1660 3751 3756 3756 3757 3828 3831 3833 3833", "B3LYP-D4_atoms_Å": "Fe 0.000 0.000 0.000; O 1.003 1.239 -3.818; C 0.590 0.746 -2.757; O 0.937 1.089 -1.582; C -0.467 -0.419 -2.817; O -0.840 -0.866 -1.677; O -0.866 -0.825 -3.915; O 1.649 -1.434 0.110; O -1.095 -1.255 1.381; O 1.034 1.085 1.565; O -1.587 1.493 0.217; H 1.729 -1.971 0.915; H 2.540 -1.090 -0.061; H -1.729 -0.828 1.980; H -0.596 -1.879 1.932; H 1.999 0.977 1.586; H 0.878 2.043 1.594; H -2.088 1.508 1.048; H -1.342 2.417 0.047", "its_clusters_with_outer_waters": [{"hydrogen_bonds_given_to_the_outer_waters": 8, "hydrogen_bonds_taken_from_them": 6, "ωB97M-V_charge_on_them_e": 0.1, "B3LYP-D4_bonds_to_the_centre_Å": {"carboxyl O of C₂O₄": [2.118, 2.156], "H₂O": [2.125, 2.172, 2.185, 2.211]}, "ωB97M-V_chemical_potential_less_that_with_no_outer_waters_kJ_per_mol": -18.0}], "the_first_cluster's_B3LYP-D4_atoms_Å": "Fe 0.000 0.000 0.000; O 0.712 1.105 -3.914; C 0.411 0.525 -2.858; O 1.088 0.531 -1.784; C -0.922 -0.288 -2.765; O -1.226 -0.670 -1.592; O -1.583 -0.507 -3.796; O 1.140 -1.819 0.328; O -1.356 -0.614 1.516; O 1.514 1.056 1.169; O -1.024 1.960 0.009; H 0.815 -2.293 1.130; H 2.083 -1.597 0.490; H -1.671 0.122 2.088; H -1.027 -1.349 2.082; H 2.367 0.559 1.126; H 1.654 1.916 0.700; H -1.418 2.101 0.899; H -0.321 2.640 -0.091; O -1.842 -4.728 1.471; H -2.680 -4.230 1.280; H -2.108 -5.464 2.043; O -3.956 -1.926 -3.788; H -3.088 -1.455 -3.811; H -3.754 -2.834 -4.059; O 0.636 1.882 3.659; H 1.023 1.533 2.821; H 0.798 1.192 4.320; O -0.185 -2.871 2.481; H -0.774 -3.621 2.197; H 0.165 -3.105 3.353; O 3.802 0.616 -1.743; H 4.108 1.533 -1.675; H 2.817 0.683 -1.823; O -1.880 1.810 2.650; H -1.032 1.914 3.153; H -2.583 2.185 3.201; O 3.605 -0.594 0.667; H 3.846 -0.180 -0.203; H 4.433 -0.764 1.139; O 1.357 3.365 -0.286; H 1.545 4.249 0.061; H 1.634 3.380 -1.239; O -3.803 -1.478 -1.025; H -2.870 -1.184 -1.142; H -4.052 -1.745 -1.937; O -1.153 0.095 -6.470; H -1.245 -0.079 -5.506; H -1.909 -0.359 -6.871; O 2.033 3.395 -2.952; H 1.659 2.581 -3.363; H 2.991 3.320 -3.082; O -4.106 -3.327 0.922; H -3.984 -2.653 0.201; H -4.400 -2.820 1.694"}], "run_times": ["a search by a learned potential (OrbMol-v2, with a cheap continuum), with single points and forces by B3LYP-D4 in C-PCM water in PySCF, 3 runs (22 to 26 atoms): 856 to 1,329 s each on 16 vCPUs (AMD EPYC).", "relaxation of the likeliest forms by B3LYP-D4 in C-PCM water, in PySCF, 3 runs (22 to 26 atoms): 590 to 2,584 s each on 16 vCPUs (AMD EPYC, Intel Xeon).", "a search by a learned potential (OrbMol-v2, with a cheap continuum), with single points by B3LYP-D4 in C-PCM water in PySCF (3 atoms): 18 s on 8 vCPUs (AMD EPYC).", "relaxation of the likeliest forms by B3LYP-D4 in C-PCM water, in PySCF (3 atoms): 17 s on 4 vCPUs (AMD EPYC).", "vibrations by B3LYP-D4 in C-PCM water, in PySCF (3 atoms): 5 s on 4 vCPUs (AMD EPYC).", "def2-TZVPD single points in PySCF, in four functionals in SMD water, and in ωB97M-V also in C-PCM and a vacuum, 9 runs (3 to 23 atoms): 11 to 1,754 s each on 4 vCPUs (AMD EPYC, Intel Xeon).", "vibrations by B3LYP-D4 in C-PCM water, in PySCF, 5 runs (16 to 23 atoms): 358 to 1,097 s each on 16 vCPUs (AMD EPYC, Intel Xeon).", "a search of outer waters by a learned potential (OrbMol-v2, with a cheap continuum), 3 runs (55 to 59 atoms): 907 to 1,273 s each on 32 vCPUs (AMD EPYC, Intel Xeon).", "relaxation with outer waters by B3LYP-D4 in C-PCM water, in PySCF, 3 runs (55 to 59 atoms): 1,385 to 2,821 s each on 32 vCPUs (AMD EPYC, Intel Xeon).", "def2-TZVPD single points in PySCF, in three functionals in SMD water, 3 runs (55 to 59 atoms): 1,025 to 1,952 s each on 32 vCPUs (AMD EPYC, Intel Xeon).", "vibrations with outer waters by B3LYP-D4 in C-PCM water, in PySCF, 8 runs (55 to 56 atoms): 1,722 to 2,794 s each on 32 vCPUs (AMD EPYC, Intel Xeon).", "a search by a learned potential (OrbMol-v2, with a cheap continuum), with single points by B3LYP-D4 in C-PCM water in PySCF (22 atoms): 312 s on 16 vCPUs (Intel Xeon)."]}